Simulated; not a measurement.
{"formula": "K2PdPo2", "space_group": "Immm", "property": "refractive index and optical absorption", "method": {"name": "r²SCAN+rVV10 by independent particles, moved to HSE06's gap, without excitons, local fields, phonons or spin–orbit coupling", "program": "dft", "known_error": "In our test on PbTe, whose gap spin–orbit coupling nearly closes, this method falsely made it a solar cell of 28% efficiency."}, "notes": ["If p, d or f levels of Po form a band edge, spin–orbit coupling mixes them, which can brighten a weak or forbidden transition, though not one that parity forbids, and can shrink the spread between polarisations.", "The onsets share the error of HSE06's gap. In our tests on nine compounds of Pd, Pt or Ir without moments, none an oxide, fluoride or chloride, HSE06 missed the measured gap by 0.3 eV on average, either way.", "Coordinates of k are in the reciprocal axes of the conventional cell.", "The remaining notes are on the crystal's structure and ground state.", "Nearly all the compounds of Po from which the hull is built are copies of like elements' compounds, so a missing competing phase is likelier than usual.", "Without spin–orbit coupling, the gap in r²SCAN+rVV10 of a compound of Pb, Bi or Po can be far wider than the real one, as it is in PbTe and Bi₂Te₃.", "With spin–orbit coupling a gap in r²SCAN+rVV10 is usually too narrow, so it needn't be nearer the real one than the gap without."], "caution": "Some of these results are doubtful; see the notes after them.", "structure": {"cell": {"a": 4.09, "b": 7.976, "c": 10.449}, "sites": [["K", "4i", 0, 0, 0.2919], ["Pd", "2b", 0, 0.5, 0.5], ["Po", "4g", 0, 0.2299, 0]], "relaxed_in": "r²SCAN+rVV10", "starting_structure": "a guess, made by putting other elements into another crystal's structure, with its cell estimated from like compounds, by learned potentials and a fit to DFT's volumes"}, "values": {"refractive_index_at_long_wavelengths": 2.92, "electronic_permittivity": 8.83, "refractive_index_at_589_nm": 2.82, "refractive_index_at_589_nm_by_polarisation": {"along a": 3.32, "along b": 2.85, "along c": 2.29}, "birefringence_at_long_wavelengths": 1.299, "birefringence_at_589_nm": 1.03, "abbe_number": null, "onset_of_direct_absorption_at_1_per_μm_eV": 1.65, "onset_above_band_gap_eV": 1.38, "onset_of_direct_absorption_at_10_per_μm_eV": 1.79, "direct_absorption_at_589_nm_per_μm": 38, "efficiency_of_an_ideal_solar_cell_0.5_μm_thick_by_direct_absorption_percent": 1.0}, "ground_state": {"method": "r²SCAN+rVV10", "program": "dft", "energy_above_hull_meV_per_atom": 10, "magnetic_order": "none"}, "notes_on_the_results": {"notes": ["Spin–orbit coupling takes much of HSE06's gap, so this spectrum, which lacks it, may be far from the real one.", "Every transition is moved up by 0.50 eV, which makes the least direct gap 1.49 eV, as in HSE06. The band gap in HSE06 is 0.27 eV, and without phonons nothing is absorbed between the two.", "The transition across r²SCAN+rVV10's least direct gap, at a point near k = (0.27, 0.52, 0), is weak: its Kane energy 2|p|²/m is 0.04 eV, as a mean over polarisations (0.00 along a, 0.00 along b and 0.11 along c). The first transition at that point whose mean Kane energy is 1 eV or more lies 0.33 eV higher.", "Some polarisation reaches 1 per μm at 1.54 eV, and at 1.67 eV all of them do, a spread of 0.13 eV. By axis, it is first reached at 1.66 eV along a, 1.67 eV along b and 1.54 eV along c.", "Up to 8 eV, the mean ε₂, smoothed by 0.1 eV, has peaks of 18 at 2.0 eV and 6.9 at 4.6 eV.", "Light of 589 nm lies above the direct gap, so the index there is the real part of a complex one, which we haven't tested and which can change fast with the wavelength. The mean index doesn't rise from 656 nm to 486, where it is 4.93 and 2.44, so it has no Abbe number.", "The mean indices, the absorption, its onsets and the efficiency are from n and k averaged over the three principal polarisations, whose permittivities are the eigenvalues of the complex tensor. The electronic permittivity is the mean of those eigenvalues in the static limit, and so needn't be the mean index squared. At 589 nm the three polarisations have indices of 2.29, 2.85 and 3.32, and coefficients 4πk/λ of 1.0, 42 and 70 per μm. Where the polarisations differ much, a real film or powder can be far from their mean, depending on its grains' size and orientation. Strong transitions at lower photon energies push at least one polarisation's ε₁ near or below zero there. Local fields and those transitions' lifetimes would move and weaken that resonance, so the values at this wavelength are only rough.", "Sunlight (AM1.5G) offers 69.0 mA/cm² above the band gap of 0.27 eV, of which a film 500 nm thick on a mirror, with no reflection at its front, absorbs 25.4 by direct transitions. With only the radiative loss of a perfect absorber with that gap, a film's efficiency would be 1.0%. With so indirect a gap a real film also absorbs with a phonon's help, as silicon does, and could be far more efficient.", "Spin–orbit coupling, which is left out, leaves little or no band gap, and may move the onsets too. A solar cell's efficiency could be far from this one.", "The remaining notes are on the crystal's structure and ground state.", "Spin–orbit coupling takes the ground state's density of states at the Fermi level from 0.00 to 0.21 per eV per atom."]}, "run_times": {"this_property": ["HSE06 single point with band energies (5 atoms, 128 k-points, bands at 6 k-points): 45 s on 16 vCPUs (AMD EPYC).", "r²SCAN+rVV10 single point with independent-particle optics, 2 runs (5 atoms, 288 k-points): 27 s (1 k-point for the optics, 15 empty bands) and 11 min (35 empty bands, k·p interpolation between the k-points) on 4 vCPUs (AMD EPYC).", "Together these used 58 vCPU-minutes."]}}